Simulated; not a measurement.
{"formula": "Ga2TeS2", "space_group": "I4_1md", "property": "surface energy and band edges", "of": {"face": "(0 0 1)", "terminations": ["half a plane of Ga, with Te at 0.89 Å beneath it as cut", "half a plane of Ga, with 2 S at 0.25 Å beneath it as cut"]}, "method": {"name": "r²SCAN+rVV10 on a slab, with HSE06 for the band edges that are marked so", "program": "dft", "known_error": "We haven't tested such a face's values against measurement."}, "notes": ["The cut leaves half of one plane on each side, and a face that ends in a whole plane can have very different values.", "The cut breaks 6.0 Ga–S (2.29 to 2.34 Å) and 2.0 Ga–Te (2.56 Å) bonds per nm², for the two new faces together.", "The slab's two sides differ, so its energy and stress are their means, and any pair of numbers is in the order of the terminations.", "The slab is bare and stoichiometric. A learned potential (PET-OMat) chose its cut and starting positions, from which r²SCAN+rVV10 relaxed it, with its middle held. A reconstruction may have been missed.", "The remaining notes are on the crystal's structure and ground state.", "The gap in r²SCAN+rVV10 is typically 20 to 30% too narrow, by our tests.", "With spin–orbit coupling a gap in r²SCAN+rVV10 is usually too narrow, so it needn't be nearer the real one than the gap without."], "caution": "Some of these results are doubtful; see the notes after them.", "structure": {"cell": {"a": 7.079, "c": 10.117}, "sites": [["Ga", "8b", 0, 0.2222, 0], ["Te", "4a", 0, 0, 0.5883], ["S", "8b", 0, 0.2579, 0.2248]], "relaxed_in": "r²SCAN+rVV10", "starting_structure": "a calculated one from the Materials Project", "slab": {"atoms": 40, "thickness_A": 20.2, "surface_cell": {"a": 7.08, "b": 7.08, "gamma": 90.0}}}, "values": {"mean_surface_energy_J_per_m2": 0.9, "ionisation_energy_eV": null, "electron_affinity_eV": null, "mean_tensile_surface_stress_averaged_over_directions_N_per_m": -0.2, "outer_atoms_move_out_from_slab_middle_A": [{"Ga": -0.5}, {"Ga": -0.37}]}, "ground_state": {"method": "r²SCAN+rVV10", "program": "dft", "energy_above_hull_meV_per_atom": 0, "magnetic_order": "none"}, "notes_on_the_results": {"notes": ["Once relaxed, the slab seems to have an electric field inside, which tilts its levels from one face to the other. So its levels are unreliable, and aren't given as values.", "Relaxing moves Ga atoms by up to 1.6 Å, so the values are of a face that has rearranged, and may no longer end as it was cut.", "The slab has a gap of at most 0.2 eV, because its faces have states of their own or charge passes between them. Moments or a larger reconstruction could widen the gap and lower the energy.", "The values leave out spin–orbit coupling, which takes the crystal's gap from 2.44 to 2.32 eV, and can move both band edges."]}, "run_times": {"this_property": ["The learned potential PET-OMat, first guess at the structure, which DFT may not use (10 atoms): 11 s on 4 vCPUs (Intel Xeon).", "The learned potential PET-OMat, screening and relaxations of candidate slabs, 3 runs (at most 128 atoms): from 80 s (1 face) to 9.0 min (12 faces) on 16 vCPUs (AMD EPYC), summing to 12 min.", "r²SCAN+rVV10 single point, 11 runs: from 9 s (10 atoms, 45 k-points) to 3.7 min (80 atoms, 6 k-points, cell with vacuum) on 4 vCPUs, summing to 12 min.", "r²SCAN+rVV10 single point, 13 runs: from 17 s (40 atoms, 9 k-points, cell with vacuum) to 7.8 min (80 atoms, 40 k-points, cell with vacuum) on 16 vCPUs, summing to 27 min.", "r²SCAN+rVV10 single point (60 atoms, 40 k-points, cell with vacuum): 9 s on one H100 GPU.", "r²SCAN+rVV10 relaxation in a fixed cell, 6 runs (cell with vacuum): from 79 s (30 atoms, 9 k-points, 8 steps) to 6.1 min (80 atoms, 18 k-points, 8 steps) on 16 vCPUs (AMD EPYC), summing to 15 min.", "r²SCAN+rVV10 relaxation in a fixed cell (30 atoms, 9 k-points, cell with vacuum, 7 steps): 4 s on one H100 GPU.", "r²SCAN+rVV10 relaxation in a fixed cell (40 atoms, 9 k-points, cell with vacuum, 6 steps): 2.8 min on 4 vCPUs (Intel Xeon 6975P-C).", "r²SCAN+rVV10 single point with band energies, 3 runs (cell with vacuum): from 69 s (40 atoms, 9 k-points, bands at 20 k-points) to 9.1 min (80 atoms, 40 k-points, bands at 17 k-points) on 16 vCPUs (AMD EPYC), summing to 12 min.", "r²SCAN+rVV10 single point with band energies, 2 runs (10 atoms, bands at 1 k-point): 5 s (3×3×3 k-mesh) and 9 s (75 k-points) on 4 vCPUs (AMD EPYC).", "HSE06 single point with band energies (10 atoms, 75 k-points, bands at 2 k-points): 23 s on 16 vCPUs (AMD EPYC).", "HSE06 single point (60 atoms, 6 k-points, cell with vacuum): 60 min on 32 vCPUs (AMD EPYC).", "HSE06 single point, 2 runs (30 atoms, cell with vacuum): 6.1 min (4 k-points) and 9.0 min (9 k-points) on 16 vCPUs (AMD EPYC).", "Together these used 55 vCPU-hours and 13 s of an H100.", "These runs were for 5 cuts of its faces together."]}}